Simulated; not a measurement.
{"formula": "Sb5O7I", "space_group": "P2_1/c", "property": "an insulator's optical gap, which is its quasiparticle gap less the exciton's binding", "method": {"name": "G₀W₀ with the Bethe–Salpeter equation, starting from the crystal as relaxed in r²SCAN+rVV10", "program": "dft", "as_run": ["Optical gap by G₀W₀ and the Bethe–Salpeter equation, in the DFT code, from r²SCAN's states on its structure from r²SCAN+rVV10. Spin–orbit coupling, phonons and the ions' screening are left out."], "by_quantity": ["optical gap: G₀W₀ and the Bethe–Salpeter equation, for the lowest exciton, which may be dark or indirect"], "in_general": "The lowest singlet exciton's binding energy is taken off G₀W₀'s gap from r²SCAN, which copper can make 1 eV too low. Spin–orbit coupling, phonons and the ions' screening are left out. The result missed 45 measured optical gaps above 3 eV by 0.4 eV on average, against HSE06's 0.8. It was 0.3 eV too high in d⁰ and f⁰ oxides under 5 eV, probably partly because our basis is incomplete, and averaged 0.3 too low above 5 eV. The DFT code calculates the quasiparticle levels and solves the equation. Our own scripts extrapolate both in k-points and basis, subtract the binding from the gap, and use the Wannier–Mott formula for an exciton that is too wide.", "caveats": ["No parameter was fitted to measurement, but r²SCAN is G₀W₀'s usual start here because it came nearest to measured gaps in tests, which may have included this crystal."]}, "notes": ["Optical gap by G₀W₀ and the Bethe–Salpeter equation, in the DFT code, from r²SCAN's states on its structure from r²SCAN+rVV10. Spin–orbit coupling, phonons and the ions' screening are left out."], "caution": "Some of these results are doubtful; see the notes after them.", "structure": {"cell": {"a": 6.77, "b": 12.652, "c": 13.475, "beta": 121.19}, "sites": [["Sb", "4e", 0.0424, 0.2363, 0.0963], ["Sb", "4e", 0.3268, 0.241, 0.4332], ["Sb", "4e", 0.3263, 0.5506, 0.0814], ["Sb", "4e", 0.3308, 0.548, 0.5721], ["Sb", "4e", 0.3441, 0.7438, 0.2581], ["O", "4e", 0.0189, 0.6116, 0.5025], ["O", "4e", 0.102, 0.6709, 0.0418], ["O", "4e", 0.3383, 0.2479, 0.5869], ["O", "4e", 0.3964, 0.6681, 0.4948], ["O", "4e", 0.4578, 0.633, 0.7147], ["O", "4e", 0.4754, 0.6164, 0.004], ["O", "4e", 0.4804, 0.1383, 0.2766], ["I", "4e", 0.0318, 0.0051, 0.7446]], "relaxed_in": "r²SCAN+rVV10", "starting_structure": "a measured one from the Crystallography Open Database"}, "values": {"optical_gap_by_G₀W₀_and_the_Bethe–Salpeter_equation_in_eV": 3.91, "energy_of_the_lowest_direct_exciton_by_G₀W₀_and_the_Bethe–Salpeter_equation_in_eV": 3.95, "excess_of_the_least_direct_gap_over_the_band_gap_by_G₀W₀_before_the_exciton_in_eV": 0.03, "binding_energy_of_the_exciton_that_the_optical_gap_counts_in_eV": 0.34, "band_gap_by_G₀W₀_before_the_exciton_in_eV": 4.25, "is_found_to_have_a_dark_or_weak_lowest_exciton_with_no_bright_line_within_0.4_eV_(counted_as_no_if_its_brightness_isn't_calculated)": false}, "notes_on_the_results": {"notes": ["Band gap by G₀W₀: 4.25 eV, indirect, from Γ to the zone-boundary point k = (0.5, 0, −1). The least direct gap is 4.29 eV, at Γ. Other k-points, in another valley or along a flat band, lie so near an edge in energy that whether the gap is direct is too close to tell. Taken at face value, the valence band is 0.01 eV lower at the zone-boundary point k = (0, 0, 0.5) than at Γ, and the conduction band is 0.03 eV higher at Γ than at the zone-boundary point k = (0.5, 0, −1). In r²SCAN+rVV10 the conduction-band bottom is at Γ, where G₀W₀'s band is too near its own bottom to tell which is lower. Here k is in the reciprocal axes of the conventional cell.", "On r²SCAN's bands, all moved by one shift, the equation binds the lowest singlet exciton by 0.35 eV below the least direct gap, with an electronic permittivity of 4.54 in the random-phase approximation, after numerical corrections to the 0.45 and 0.37 eV that meshes of 6 and 16 k-points give. G₀W₀'s own levels, by a run on a coarse mesh, hardly change that.", "The lowest singlet is dark, with an oscillator strength under 0.0001 per nm³. It sets the optical gap all the same, since it can still absorb a little, by itself or with a phonon. Where the first bright line lies isn't settled.", "Optical gap: 3.91 eV, with a numerical error of about 0.06 eV. The binding energy is taken off the band gap, which lies a little under the least direct one. Even the finer mesh leaves the exciton little room along one direction, so the binding may be too strong by more than the numerical error allows for.", "Spin–orbit coupling narrows r²SCAN's gap by 0.18 eV, which isn't included."], "on_the_method": {"caveats": ["The binding energy is taken off the band gap, which lies a little under the least direct one. Even the finer mesh leaves the exciton little room along one direction, so the binding may be too strong by more than the numerical error allows for."], "uncertainty_of_the_calculation": {"optical gap": "0.06 eV"}}}, "run_times": {"this_calculation": ["G₀W₀@r²SCAN quasiparticle energies with their ground state, 2 runs (52 atoms, 2 k-points, 2,510 bands, 100 eV screening cutoff): 53 to 54 s each on 16 vCPUs (Intel Xeon).", "G₀W₀@r²SCAN quasiparticle energies with their ground state, 4 runs (52 atoms): from 60 s (2 k-points, 2,740 bands, 105 eV screening cutoff) to 22 min (2 k-points, 9,727 bands, 260 eV screening cutoff) on 60 vCPUs (AMD EPYC), summing to 30 min.", "r²SCAN+rVV10 single point with band energies (52 atoms, 12 k-points, bands at 2 k-points): 18 s on 16 vCPUs (Intel Xeon).", "r²SCAN single point, 2 runs (52 atoms): 10 s (12 k-points) and 34 s (54 k-points) on 16 vCPUs (AMD EPYC).", "r²SCAN single point with band energies, 5 runs (52 atoms): from 14 s (12 k-points, bands at 1 k-point) to 56 s (12 k-points, bands at 52 k-points) on 16 vCPUs, summing to 3.2 min.", "r²SCAN DFPT permittivity and Born charges with their ground state (52 atoms, 16 k-points, 144-point k-mesh for the field's response in a reduced basis): 50 min on 32 vCPUs (Intel Xeon).", "BSE@r²SCAN singlet and triplet excitons with their ground state and RPA screening, 3 runs (52 atoms, 34 valence and 12 conduction bands, 793 empty bands in the screening, 50 eV screening cutoff): from 5.8 min (6 k-points) to 24 min (16 k-points) on 16 vCPUs (AMD EPYC), summing to 38 min.", "BSE@r²SCAN singlet and triplet excitons with their ground state and RPA screening (52 atoms, 6 k-points, 113 valence and 47 conduction bands, 2,587 empty bands in the screening, 110 eV screening cutoff): 20 min on 32 vCPUs (AMD EPYC).", "BSE@G₀W₀@r²SCAN singlet exciton with its quasiparticle energies and ground state (52 atoms, 6 k-points, 34 valence and 12 conduction bands, 2,242 empty bands in the screening, 100 eV screening cutoff): 91 min on 16 vCPUs (Intel Xeon).", "r²SCAN+SOC single point with band energies (52 atoms, 12 k-points, with a search for the band edges over many further k-points): 2.0 min on 16 vCPUs (Intel Xeon).", "Together these used 104 vCPU-hours."]}}